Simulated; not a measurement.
{"formula": "Rb3Y3PuS8", "space_group": "R-3m", "property": "Bader charges", "method": {"name": "r²SCAN+rVV10, with Bader's analysis of the density", "program": "our DFT code", "known_error": "In our tests on over 100 crystals, our DFT code's and VASP's mean charges of an element differed by 0.01 e in the median, and by about 0.3 e at most, in perchlorates, where our DFT code's match a calculation with all the electrons."}, "notes": ["Sites are numbered by element in the order of the structure's list, and are given only where an element's atoms differ by 0.05 e or more.", "A Bader charge is not an oxidation state: in a salt it's usually smaller, and in an alloy it also counts how the atoms share the space.", "Our own script averages the atoms' charges, and gives any maximum of the density on a bond between two like atoms of a non-metal or metalloid to those atoms.", "The values leave out spin–orbit coupling.", "The remaining notes are on the crystal's structure and ground state.", "A partly filled 5f shell has several states in r²SCAN, and a calculation can end in one that is up to 0.1 eV per atom above the lowest, with another gap and another ranking of the magnetic orders.", "r²SCAN puts the filled 5f levels of plutonium too high and the empty ones too low, so the real gap may be much wider than r²SCAN's.", "r²SCAN+rVV10 can choose the wrong magnetic order, or give one to a crystal that really has none."], "caution": "The crystal's structure or ground state is in some doubt; see the notes after the results.", "structure": {"cell": {"a": 8.03, "c": 23.124}, "sites": [["Rb", "9d", 0.5, 0, 0.5], ["Y", "9e", 0.5, 0, 0], ["Pu", "3a", 0, 0, 0], ["S", "6c", 0, 0, 0.2692], ["S", "18h", 0.1641, 0.8359, 0.0629]], "relaxed_in": "r²SCAN+rVV10", "starting_structure": "a calculated one from the Alexandria database"}, "values": {"mean_charges_e": {"Rb": 0.82, "Y": 2.04, "Pu": 1.97, "S": -1.32}, "charges_of_unlike_sites_e": {"S1": -1.41, "S2": -1.28}, "mean_basin_volumes_Å3": {"Rb": 27.9, "Y": 14.6, "Pu": 18.8, "S": 33.6}}, "ground_state": {"method": "r²SCAN+rVV10", "program": "our DFT code", "energy_above_hull_meV_per_atom": 16, "magnetic_order": "ferromagnetic", "kind_of_order_is_decided_in_this_method": false}, "notes_on_the_results": {"notes": ["The basins leave out 4% of the cell, where the density is under 0.001 electrons per bohr³.", "The remaining notes are on the crystal's structure and ground state.", "The ground state's moments on plutonium are the spins alone, without the orbital moments that spin–orbit coupling brings. The real moments on plutonium, and their order, may be quite different, or they may vanish.", "The magnetic order is undecided, since the lowest states are too close to rank with confidence.", "The gap depends on the order: in r²SCAN+rVV10 and on the same k-points, another state, with opposed spins and no net moment, has a gap that is 0.14 eV wider."]}, "run_times": {"this_property": ["Our DFT code, r²SCAN+rVV10 single point with Bader charges (30 atoms, 64 k-points, spin-polarised): 3.8 min on 16 vCPUs (Intel Xeon)."]}}